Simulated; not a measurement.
{"material": "Sb(0001) on WO₂(111) (tugarinovite structure)", "family": "metal films on metallic oxides", "design": {"metal": "Sb(0001)", "substrate": "WO2(111)"}, "interface": "Sb(0001) on WO₂(111) (tugarinovite structure)", "metal_structure": "α-arsenic", "model": "A clean film on a clean face, at 0 K. It is strained to a common cell with at least six of its atoms to a layer, and never to a smaller one or a multiple of that, even where the two lattices match, so it usually meets the face at many different sites. The work of adhesion is the work to part them, or twice the metal's surface energy if that is less. The contact angle follows from it by the Young–Dupré equation.", "method": "r²SCAN+rVV10 with PAW at 450 eV, in the DFT code. The learned potential PET-MAD searched for the face's reconstruction and the film's placing, and DFT relaxed the lowest that it found, with the ceramic's lower half held and the film's outer layers rigid. There is no dipole correction. Each material's crystal and surface energy, and an insulator's band edges, were calculated once beforehand, and aren't among this design's timed runs.", "check_against_measurements": {"summary": "No measurement of wetting was found for these crystals, so the values are unchecked. On insulating oxides and halides, the same method's changes were 0.73 J/m² off, against 0.84 for predicting none.", "properties": {}}, "known_limit": "There is no Hubbard U, and no spin unless the metal is a magnet, so the oxide's metal ions at the cut face may be poorly described.", "work_of_adhesion_J_per_m2": 0.6, "work_to_part_J_per_m2": 0.75, "work_to_part_before_sides_relax_J_per_m2": 1.32, "work_to_part_by_PET_MAD_J_per_m2": 0.49, "contact_angle_degrees": 0, "metal_surface_energy_J_per_m2": 0.3, "ceramic_surface_energy_mean_of_both_faces_J_per_m2": 2.12, "first_layer_above_highest_ceramic_atom_angstrom": 2.18, "first_layer_to_nearest_ceramic_atom": {"Sb–O": {"least_angstrom": 2.79, "mean_angstrom": 2.98}, "Sb–W": {"least_angstrom": 2.85, "mean_angstrom": 2.99}}, "in_the_top_angstrom_of_a_cell_of_the_bare_face": "4 O and 4 W", "area_angstrom2": 109.7, "film_principal_strains": [0.0357, -0.0674], "angle_as_laid_between_film_shortest_in_plane_bond_and_face_shortest_repeat_degrees": 28.3, "k_mesh": [4, 2, 1], "crystals": ["WO₂ is indexed in P21/c, with a = 5.550 Å, b = 4.898 Å, c = 5.660 Å, β = 120.7°, as DFT relaxed it. It started from the Crystallography Open Database's entry 1548686, which PET-MAD relaxed first.", "Sb is indexed in R-3m, with a = 4.328 Å, c = 11.344 Å, as DFT relaxed it. It started from the Crystallography Open Database's entry 9009655, which PET-MAD relaxed first."], "structure_relaxed_by_PET_MAD": {"cell_angstrom": [[4.809, -5.628, 0.0], [9.87, 11.256, 0.0], [0.0, 0.0, 31.062]], "elements": ["O", "O", "O", "O", "O", "O", "O", "O", "W", "W", "W", "W", "W", "W", "W", "W", "O", "O", "O", "O", "O", "O", "O", "O", "O", "O", "O", "O", "O", "O", "O", "O", "W", "W", "W", "W", "W", "W", "W", "W", "O", "O", "O", "O", "O", "O", "O", "O", "O", "O", "O", "O", "O", "O", "O", "O", "W", "W", "W", "W", "W", "W", "W", "W", "O", "O", "O", "O", "O", "O", "O", "O", "O", "O", "O", "O", "O", "O", "O", "O", "W", "W", "W", "W", "W", "W", "W", "W", "O", "O", "O", "O", "O", "O", "O", "O", "Sb", "Sb", "Sb", "Sb", "Sb", "Sb", "Sb", "Sb", "Sb", "Sb", "Sb", "Sb", "Sb", "Sb", "Sb", "Sb", "Sb", "Sb", "Sb", "Sb", "Sb", "Sb", "Sb", "Sb", "Sb", "Sb", "Sb", "Sb", "Sb", "Sb", "Sb", "Sb", "Sb", "Sb", "Sb", "Sb", "Sb", "Sb", "Sb", "Sb", "Sb", "Sb"], "positions_angstrom": [[8.43, -0.699, 5.549], [13.365, 4.929, 5.549], [3.389, -3.56, 5.564], [8.324, 2.068, 5.564], [3.521, 2.127, 5.54], [8.456, 7.755, 5.54], [3.635, -0.738, 5.5], [8.57, 4.89, 5.5], [7.28, 0.528, 6.347], [12.216, 6.156, 6.347], [4.581, -2.33, 6.296], [9.516, 3.298, 6.296], [4.653, 3.402, 6.317], [9.588, 9.03, 6.317], [2.529, 0.549, 6.277], [7.464, 6.177, 6.277], [5.902, 1.89, 6.783], [10.837, 7.518, 6.783], [6.012, -0.975, 6.818], [10.948, 4.653, 6.818], [1.217, -0.932, 6.73], [6.152, 4.696, 6.73], [5.84, -3.805, 6.776], [10.775, 1.823, 6.776], [3.616, -1.861, 7.881], [8.551, 3.767, 7.881], [3.498, 0.993, 7.881], [8.433, 6.621, 7.881], [8.269, 0.96, 7.936], [13.204, 6.588, 7.936], [3.657, 3.821, 7.915], [8.592, 9.449, 7.915], [2.306, -0.548, 8.442], [7.242, 5.08, 8.442], [4.844, 2.312, 8.478], [9.779, 7.94, 8.478], [4.74, -3.424, 8.479], [9.675, 2.204, 8.479], [7.073, -0.562, 8.521], [12.008, 5.066, 8.521], [1.027, 0.608, 9.221], [5.963, 6.236, 9.221], [6.224, 3.53, 9.251], [11.159, 9.157, 9.251], [5.995, -2.226, 9.259], [10.931, 3.401, 9.259], [5.734, 0.668, 9.335], [10.669, 6.296, 9.335], [3.758, 2.279, 10.23], [8.72, 7.918, 10.255], [8.116, -0.579, 10.267], [13.077, 5.033, 10.267], [3.331, -0.582, 10.242], [8.237, 5.105, 10.28], [3.718, -3.444, 10.245], [8.614, 2.261, 10.251], [7.125, -2.237, 11.063], [12.086, 3.403, 11.069], [4.657, -5.105, 11.048], [9.506, 0.591, 11.057], [4.693, 0.637, 11.085], [9.637, 6.287, 11.125], [2.4, -2.232, 11.077], [7.26, 3.483, 11.096], [5.789, -0.942, 11.598], [10.713, 4.678, 11.62], [6.014, -3.806, 11.594], [10.954, 1.828, 11.587], [6.097, 1.916, 11.609], [11.082, 7.512, 11.634], [0.989, -1.001, 11.61], [5.828, 4.689, 11.62], [8.456, 1.059, 12.681], [13.49, 6.564, 12.674], [3.455, -1.789, 12.699], [8.302, 3.888, 12.771], [8.183, -1.846, 12.677], [13.163, 3.764, 12.743], [3.575, 1.009, 12.645], [8.599, 6.657, 12.856], [7.058, 2.391, 13.304], [12.164, 7.902, 13.307], [4.833, -0.429, 13.323], [9.838, 5.17, 13.337], [4.757, 5.097, 13.278], [9.86, 10.635, 13.266], [6.933, -3.362, 13.3], [11.859, 2.258, 13.257], [5.689, 3.532, 13.912], [10.892, 9.122, 13.914], [6.111, 0.789, 13.907], [11.193, 6.335, 13.898], [1.144, 0.713, 13.939], [6.05, 6.316, 13.868], [5.818, -2.03, 13.964], [10.707, 3.551, 13.969], [3.648, 0.898, 15.689], [3.748, -3.044, 15.919], [7.414, 3.245, 16.121], [8.047, -0.623, 15.903], [10.15, 5.757, 16.384], [11.358, 1.832, 16.393], [9.502, 9.986, 16.211], [6.588, -2.8, 17.173], [2.289, -1.056, 17.396], [5.586, 5.033, 17.586], [6.178, 1.038, 17.393], [8.852, 7.744, 18.0], [9.583, 3.489, 17.979], [12.772, 6.182, 17.721], [4.876, -1.056, 20.27], [0.719, 0.552, 20.27], [8.384, 1.356, 20.27], [4.226, 2.964, 20.27], [11.89, 3.768, 20.27], [7.733, 5.376, 20.27], [11.24, 7.788, 20.27], [3.274, 0.82, 21.78], [3.924, -3.2, 21.78], [6.781, 3.232, 21.78], [7.431, -0.788, 21.78], [10.288, 5.644, 21.78], [10.938, 1.624, 21.78], [9.637, 9.664, 21.78], [6.479, -2.932, 24.052], [2.322, -1.324, 24.052], [5.178, 5.108, 24.052], [5.829, 1.088, 24.052], [8.685, 7.52, 24.052], [9.336, 3.5, 24.052], [12.843, 5.912, 24.052], [4.876, -1.056, 25.562], [0.719, 0.552, 25.562], [8.384, 1.356, 25.562], [4.226, 2.964, 25.562], [11.89, 3.768, 25.562], [7.733, 5.376, 25.562], [11.24, 7.788, 25.562]]}, "structure_relaxed_by_DFT": {"cell_angstrom": [[4.809, -5.628, 0.0], [9.87, 11.256, 0.0], [0.0, 0.0, 31.062]], "elements": ["O", "O", "O", "O", "O", "O", "O", "O", "W", "W", "W", "W", "W", "W", "W", "W", "O", "O", "O", "O", "O", "O", "O", "O", "O", "O", "O", "O", "O", "O", "O", "O", "W", "W", "W", "W", "W", "W", "W", "W", "O", "O", "O", "O", "O", "O", "O", "O", "O", "O", "O", "O", "O", "O", "O", "O", "W", "W", "W", "W", "W", "W", "W", "W", "O", "O", "O", "O", "O", "O", "O", "O", "O", "O", "O", "O", "O", "O", "O", "O", "W", "W", "W", "W", "W", "W", "W", "W", "O", "O", "O", "O", "O", "O", "O", "O", "Sb", "Sb", "Sb", "Sb", "Sb", "Sb", "Sb", "Sb", "Sb", "Sb", "Sb", "Sb", "Sb", "Sb", "Sb", "Sb", "Sb", "Sb", "Sb", "Sb", "Sb", "Sb", "Sb", "Sb", "Sb", "Sb", "Sb", "Sb", "Sb", "Sb", "Sb", "Sb", "Sb", "Sb", "Sb", "Sb", "Sb", "Sb", "Sb", "Sb", "Sb", "Sb"], "positions_angstrom": [[8.43, -0.699, 5.549], [13.365, 4.929, 5.549], [3.389, -3.56, 5.564], [8.324, 2.068, 5.564], [3.521, 2.127, 5.54], [8.456, 7.755, 5.54], [3.635, -0.738, 5.5], [8.57, 4.89, 5.5], [7.28, 0.528, 6.347], [12.216, 6.156, 6.347], [4.581, -2.33, 6.296], [9.516, 3.298, 6.296], [4.653, 3.402, 6.317], [9.588, 9.03, 6.317], [2.529, 0.549, 6.277], [7.464, 6.177, 6.277], [5.902, 1.89, 6.783], [10.837, 7.518, 6.783], [6.012, -0.975, 6.818], [10.948, 4.653, 6.818], [1.217, -0.932, 6.73], [6.152, 4.696, 6.73], [5.84, -3.805, 6.776], [10.775, 1.823, 6.776], [3.616, -1.861, 7.881], [8.551, 3.767, 7.881], [3.498, 0.993, 7.881], [8.433, 6.621, 7.881], [8.269, 0.96, 7.936], [13.204, 6.588, 7.936], [3.657, 3.821, 7.915], [8.592, 9.449, 7.915], [2.306, -0.548, 8.442], [7.242, 5.08, 8.442], [4.844, 2.312, 8.478], [9.779, 7.94, 8.478], [4.74, -3.424, 8.479], [9.675, 2.204, 8.479], [7.073, -0.562, 8.521], [12.008, 5.066, 8.521], [1.027, 0.608, 9.221], [5.963, 6.236, 9.221], [6.224, 3.53, 9.251], [11.159, 9.157, 9.251], [5.995, -2.226, 9.259], [10.931, 3.401, 9.259], [5.734, 0.668, 9.335], [10.669, 6.296, 9.335], [3.749, 2.311, 10.252], [8.72, 7.921, 10.271], [8.123, -0.561, 10.276], [13.07, 5.059, 10.281], [3.309, -0.548, 10.263], [8.244, 5.102, 10.279], [3.71, -3.407, 10.252], [8.622, 2.262, 10.254], [7.115, -2.214, 11.079], [12.082, 3.408, 11.07], [4.66, -5.07, 11.044], [9.542, 0.591, 11.04], [4.677, 0.66, 11.092], [9.642, 6.279, 11.118], [2.37, -2.217, 11.07], [7.268, 3.464, 11.083], [5.776, -0.931, 11.573], [10.713, 4.666, 11.628], [6.024, -3.794, 11.583], [10.963, 1.826, 11.583], [6.101, 1.902, 11.604], [11.078, 7.5, 11.602], [0.962, -0.994, 11.595], [5.838, 4.66, 11.581], [8.512, 1.062, 12.663], [13.504, 6.62, 12.665], [3.385, -1.765, 12.693], [8.282, 3.892, 12.748], [8.142, -1.798, 12.719], [13.133, 3.815, 12.735], [3.619, 1.078, 12.73], [8.631, 6.693, 12.816], [7.078, 2.35, 13.29], [12.127, 7.896, 13.322], [4.819, -0.435, 13.309], [9.819, 5.15, 13.323], [4.814, 5.104, 13.251], [9.833, 10.654, 13.249], [6.92, -3.343, 13.355], [11.893, 2.266, 13.253], [5.705, 3.468, 13.881], [10.798, 9.054, 13.864], [6.214, 0.678, 13.883], [11.207, 6.262, 13.88], [1.194, 0.641, 13.916], [6.152, 6.255, 13.847], [5.643, -2.119, 13.861], [10.648, 3.468, 13.938], [4.126, 0.337, 15.965], [3.706, -3.192, 15.875], [7.526, 2.953, 16.195], [8.452, -0.666, 15.883], [10.205, 5.589, 16.425], [11.608, 1.714, 16.392], [9.647, 9.912, 16.26], [7.197, -3.142, 16.251], [2.416, -1.291, 17.534], [5.902, 4.904, 17.609], [6.529, 0.651, 17.553], [9.061, 7.675, 18.031], [9.746, 3.271, 17.982], [12.77, 6.046, 17.677], [5.049, -1.198, 20.292], [0.892, 0.41, 20.292], [8.556, 1.214, 20.292], [4.399, 2.822, 20.292], [12.063, 3.625, 20.292], [7.906, 5.233, 20.292], [11.413, 7.645, 20.292], [3.446, 0.678, 21.803], [4.097, -3.342, 21.803], [6.954, 3.09, 21.803], [7.604, -0.93, 21.803], [10.461, 5.501, 21.803], [11.111, 1.482, 21.803], [9.81, 9.521, 21.803], [6.652, -3.074, 24.074], [2.494, -1.466, 24.074], [5.351, 4.966, 24.074], [6.002, 0.946, 24.074], [8.858, 7.377, 24.074], [9.508, 3.358, 24.074], [13.016, 5.77, 24.074], [5.049, -1.198, 25.584], [0.892, 0.41, 25.584], [8.556, 1.214, 25.584], [4.399, 2.822, 25.584], [12.063, 3.625, 25.584], [7.906, 5.233, 25.584], [11.413, 7.645, 25.584]]}, "work_of_adhesion_is_capped": "The calculated work to part is larger than the metal's own work of cohesion, so the work of adhesion is the latter. The work to part is the interface's, and a margin of under about 0.1 J/m² doesn't settle which would break first.", "run_times": ["search of a film's placings with PET-MAD (138 atoms): 160 s on 16 vCPUs (AMD EPYC).", "r²SCAN+rVV10 relaxation of a slab, 5 runs (42 to 138 atoms): 49 to 2,797 s each on 16 vCPUs (AMD EPYC, Intel Xeon)."]}